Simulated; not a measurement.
{"formula": "Ba2MgF6", "space_group": "I4/mmm", "property": "quasiparticle band gap", "method": {"name": "G₀W₀ from r²SCAN, without phonons or spin–orbit coupling, but for the values that name the coupling", "program": "dft", "known_error": "In our tests on 11 crystals to which it gave over 7 eV, G₀W₀ from r²SCAN missed the measured band gap by 0.45 eV on average and by up to 0.9, and was too wide in all five oxides and too narrow in three of four fluorides."}, "notes": ["For the gap with spin–orbit coupling, each band edge is moved as the coupling moves it in r²SCAN.", "Excitons absorb light below this gap: in our calculations on halides by 0.1 eV in a network with a narrow gap, as in PbI₂, and by 0.5 to 2.3 eV where the gap is wide or the complexes are separate, as in NaCl, LiF and Cs₂TiBr₆.", "The DFT code gives the quasiparticle levels, and our own scripts extrapolate them in plane waves and k-points and interpolate them onto a denser mesh of k-points.", "Coordinates of k are in the reciprocal axes of the conventional cell."], "caution": "Some of these results are doubtful; see the notes after them.", "structure": {"cell": {"a": 4.034, "c": 16.385}, "sites": [["Ba", "4e", 0, 0, 0.3495], ["Mg", "2a", 0, 0, 0], ["F", "4c", 0, 0.5, 0], ["F", "4d", 0, 0.5, 0.25], ["F", "4e", 0, 0, 0.1174]], "relaxed_in": "r²SCAN", "starting_structure": "a calculated one, made by putting other elements into a structure from the Materials Project or the Crystallography Open Database and relaxing it with the learned potential PET-OMat"}, "values": {"band_gap_eV": 11.03, "gap_type": "indirect, but nearly direct", "valence_top_at": "Γ", "conduction_bottom_at": "zone-boundary point k = (0, 0, 1)", "least_direct_gap_eV": 11.05, "least_direct_gap_at": "zone-boundary point k = (0, 0, 1)", "numerical_error_eV": 0.16, "quasiparticle_weight_at_valence_top": 0.8, "quasiparticle_weight_at_conduction_bottom": 0.88, "gap_between_the_same_states_in_r²SCAN_eV": 7.64, "gap_between_the_same_states_with_bare_exchange_eV": 19.3, "band_gap_with_spin_orbit_eV": 10.99, "least_direct_gap_with_spin_orbit_eV": 11.01}, "ground_state": {"method": "r²SCAN", "program": "dft", "energy_above_hull_meV_per_atom": 7, "band_gap_eV": 7.63, "magnetic_order": "none"}, "notes_on_the_results": {"notes": ["Other k-points, in another valley or along a flat band, lie so near an edge in energy that whether the gap is direct is too close to tell. Taken at face value, the valence band is about as high at a point near k = (0.2, 0.2, 0) as at Γ.", "On 72 k-points, with the screening and the empty bands cut off at 100 eV, G₀W₀'s gap is an unconverged 10.34 eV. Extrapolating the mesh, from 36 and 72 points, changes that by 0.00 eV. Extrapolating the basis, by runs with harder PAW files and cutoffs of up to 260 eV on a coarser mesh, and by a remainder that is fitted to higher cutoffs in small cells, changes it by +0.69 eV. The numerical error is about ±0.16 eV, mostly from the basis.", "Leaving out phonons usually makes so wide a gap wider than the real one, but G₀W₀ itself can fall short here, and the two errors then partly cancel: against measured gaps with the phonons' narrowing removed, G₀W₀ from r²SCAN was 0.3 eV too narrow in MgO and 0.9 in LiF."]}, "run_times": {"this_property": ["G₀W₀@r²SCAN quasiparticle energies with their ground state, 5 runs (9 atoms): from 17 s (16 k-points, 339 bands, 100 eV screening cutoff) to 70 s (16 k-points, 677 bands, 165 eV screening cutoff) on 4 vCPUs (Intel Xeon), summing to 3.5 min.", "G₀W₀@r²SCAN quasiparticle energies with their ground state (9 atoms, 16 k-points, 1,305 bands, 260 eV screening cutoff): 64 s on 16 vCPUs (Intel Xeon).", "r²SCAN single point with band energies (9 atoms, 64 k-points, bands at 10 k-points): 7 s on 4 vCPUs (Intel Xeon).", "r²SCAN+SOC single point with band energies (9 atoms, 64 k-points, with a search for the band edges over many further k-points): 12 s on 16 vCPUs (Intel Xeon).", "Together these used 35 vCPU-minutes."]}}